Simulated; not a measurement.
{"material": "amorphous SiZrO₄ on InGaSb₂", "family": "amorphous insulators on silicon, germanium and other cubic channels", "design": {"channel": "InGaSb2", "host": "Si", "guest": "Zr", "share": 0.5, "nitrogen": 0}, "what": "one periodic stack of amorphous SiZrO₄ and InGaSb₂(001), with two interfaces", "formula": "Ga24In24Zr29O128Sb40Si29", "method": "A stack is periodic, with two abrupt interfaces on InGaSb₂(001), and has no native oxide, interlayer, hydrogen or fixed charge. Both of the channel's faces end in Ga and In. The insulator has just enough extra anions to take the electrons of the faces' cut bonds. The channel is an unstrained, ordered cell of eight atoms, and not a random alloy. The insulator was melted and quenched between the faces by the learned potential PET-MAD, with every mass set to 25 u, under restraints that keep the channel whole, its back bonds free of anions, the anions apart and the film unpolarised. Then r²SCAN relaxed it for up to about eight steps at one k-point, with the channel's inner planes held, and lined up the two sides by the potentials at their atoms. The insulator's edges are medians over 6 cells of the glass alone, which PET-MAD quenched and r²SCAN relaxed. They are from PBE0 with 1/ε∞ of exact exchange, in one snapshot of PET-MAD's zero-point and 300 K vibrations. The channel's edges are HSE06's at r²SCAN's lattice, with the valence edge raised as spin–orbit coupling raises r²SCAN's. The code is our DFT code, but for the channel's lattice and spin–orbit shift and the glass's ε∞, which are VASP's.", "check_against_measurements": {"summary": "This method failed its check, against internal photoemission from one group on 12 channels and photoemission from seven groups on silicon. Between channels, a change in the insulator's conduction edge over the channel's valence edge was 0.68 eV off (root mean square), where 0.5 was allowed and predicting no change gives 0.70. A change of insulator was 0.69 eV off for electrons, against 0.64, and 0.87 for holes, against 0.92. Without silica, both were about twice as far off as predicting no change. Against internal photoemission, the conduction edges of insulators other than silica lay 0.5 eV too low on silicon, on average, and 0.5 eV too high on germanium. Barriers for holes were 0.7 eV too high on average, and Al₂O₃'s and HfO₂'s on silicon 0.9 to 2.3 eV too high. Nine of the alloy channels weren't compared, SiGe among them. The channel's gap, which the barrier for electrons subtracts, is unchecked, as are the density, the permittivity and the bonds.", "properties": {}}, "caveats": ["The potential feels no long-range field, and it sets where the ions near the interface end up, and so the interface's dipole. Melting eight pairs again in r²SCAN moved their mean barriers by up to 0.7 eV, and the standard errors leave that out.", "A stack has a gap if r²SCAN gives it over 0.3 eV at its one k-point. The others are averaged in, and the mean is unsound if they are the majority.", "By our own rule, a cell is partly crystallised if its cations' strongest Bragg peak is over half a perfect crystal's. Glassy ones have 0.15 to 0.4 of it, and some lie between.", "The hybrid's gaps of these glasses can miss those of real films by about 2 eV either way. Silica's is 9.9 eV against a measured 8.9 (Afanas'ev and Stesmans, 2000)."], "caution": "Some of these results are doubtful; see the notes after them.", "this_stack": {"electron_barrier_ev": 3.227, "hole_barrier_ev": 3.96, "r2scan_gap_at_one_k_point_ev": 0.974}, "mean_of_all_stacks": {"electron_barrier_ev": 3.239, "hole_barrier_ev": 3.949, "percent_with_a_gap": 100.0}, "partly_crystallised": false, "strongest_bragg_peak_of_the_cations": 0.196, "mean_atom_of_the_channel_faces": {"bonds_to_insulator_anions": 2.0, "bonds_to_insulator_cations": 0.062, "bonds_along_the_face": 0.0, "share_with_under_four_bonds": 0.188}, "largest_force_left_ev_angstrom": 0.177, "quench_ps": 13.8, "structure_from_learned_potential": {"lattice_angstrom": [[12.697, 0.0, 0.0], [0.0, 12.697, 0.0], [0.0, 0.0, 34.476]], "sites_fractional": [["Ga", 0.0218, 0.012, 0.4525], ["In", 0.2446, 0.2654, 0.4517], ["Ga", 0.9877, 0.4941, 0.4592], ["In", 0.3119, 0.7312, 0.486], ["Ga", 0.4499, 0.9722, 0.469], ["In", 0.7195, 0.2464, 0.4673], ["Ga", 0.4591, 0.4636, 0.4415], ["In", 0.7479, 0.7447, 0.465], ["Sb", 0.1024, 0.3805, 0.4095], ["Sb", 0.3741, 0.115, 0.416], ["Sb", 0.1306, 0.855, 0.4215], ["Sb", 0.3688, 0.6362, 0.4136], ["Sb", 0.6184, 0.366, 0.4095], ["Sb", 0.8756, 0.1343, 0.4191], ["Sb", 0.6078, 0.8805, 0.4231], ["Sb", 0.888, 0.6373, 0.4153], ["Ga", 0.9935, 0.2459, 0.3678], ["In", 0.241, 0.9899, 0.3699], ["Ga", 0.0058, 0.7579, 0.3697], ["In", 0.2444, 0.4995, 0.3673], ["Ga", 0.4956, 0.2405, 0.3686], ["In", 0.7464, 0.0003, 0.3723], ["Ga", 0.504, 0.7555, 0.3708], ["In", 0.7552, 0.5062, 0.3701], ["Sb", 0.1164, 0.125, 0.3223], ["Sb", 0.3836, 0.375, 0.3223], ["Sb", 0.1164, 0.625, 0.3223], ["Sb", 0.3836, 0.875, 0.3223], ["Sb", 0.6164, 0.125, 0.3223], ["Sb", 0.8836, 0.375, 0.3223], ["Sb", 0.6164, 0.625, 0.3223], ["Sb", 0.8836, 0.875, 0.3223], ["Ga", 0.0, 0.0, 0.2762], ["In", 0.25, 0.25, 0.2762], ["Ga", 0.0, 0.5, 0.2762], ["In", 0.25, 0.75, 0.2762], ["Ga", 0.5, 0.0, 0.2762], ["In", 0.75, 0.25, 0.2762], ["Ga", 0.5, 0.5, 0.2762], ["In", 0.75, 0.75, 0.2762], ["Sb", 0.1164, 0.375, 0.2302], ["Sb", 0.3836, 0.125, 0.2302], ["Sb", 0.1164, 0.875, 0.2302], ["Sb", 0.3836, 0.625, 0.2302], ["Sb", 0.6164, 0.375, 0.2302], ["Sb", 0.8836, 0.125, 0.2302], ["Sb", 0.6164, 0.875, 0.2302], ["Sb", 0.8836, 0.625, 0.2302], ["Ga", 0.0, 0.25, 0.1842], ["In", 0.25, 0.0, 0.1842], ["Ga", 0.0, 0.75, 0.1842], ["In", 0.25, 0.5, 0.1842], ["Ga", 0.5, 0.25, 0.1842], ["In", 0.75, 0.0, 0.1842], ["Ga", 0.5, 0.75, 0.1842], ["In", 0.75, 0.5, 0.1842], ["Sb", 0.1164, 0.125, 0.1381], ["Sb", 0.3836, 0.375, 0.1381], ["Sb", 0.1164, 0.625, 0.1381], ["Sb", 0.3836, 0.875, 0.1381], ["Sb", 0.6164, 0.125, 0.1381], ["Sb", 0.8836, 0.375, 0.1381], ["Sb", 0.6164, 0.625, 0.1381], ["Sb", 0.8836, 0.875, 0.1381], ["Ga", 0.997, 0.0083, 0.0952], ["In", 0.2531, 0.2453, 0.0913], ["Ga", 0.9893, 0.5104, 0.0932], ["In", 0.2417, 0.7531, 0.0906], ["Ga", 0.4984, 0.0004, 0.093], ["In", 0.7478, 0.2552, 0.0919], ["Ga", 0.4991, 0.498, 0.0928], ["In", 0.745, 0.753, 0.0947], ["Sb", 0.119, 0.3886, 0.0507], ["Sb", 0.3868, 0.1163, 0.0452], ["Sb", 0.1145, 0.8973, 0.0487], ["Sb", 0.3758, 0.6134, 0.0477], ["Sb", 0.6135, 0.3748, 0.0444], ["Sb", 0.8766, 0.1209, 0.0479], ["Sb", 0.6156, 0.8751, 0.0493], ["Sb", 0.8705, 0.6357, 0.0465], ["Ga", 0.0334, 0.2267, 0.0193], ["In", 0.2972, 0.9441, 0.0022], ["Ga", 0.9574, 0.8074, 0.0114], ["In", 0.2943, 0.4412, 0.0043], ["Ga", 0.5267, 0.2214, 0.0008], ["In", 0.7432, 0.9956, 0.0004], ["Ga", 0.4886, 0.7519, 0.0076], ["In", 0.7066, 0.5439, 0.0037], ["O", 0.1177, 0.1787, 0.9818], ["Zr", 0.0367, 0.8138, 0.8181], ["Zr", 0.6448, 0.1487, 0.8222], ["O", 0.9425, 0.162, 0.6452], ["O", 0.3231, 0.2281, 0.8104], ["O", 0.0599, 0.5491, 0.7223], ["O", 0.7119, 0.0565, 0.6291], ["Si", 0.5504, 0.1298, 0.5248], ["O", 0.341, 0.9982, 0.699], ["Si", 0.833, 0.4057, 0.5193], ["Zr", 0.9121, 0.3079, 0.6845], ["O", 0.067, 0.1161, 0.8035], ["O", 0.7894, 0.6068, 0.8692], ["O", 0.5814, 0.9316, 0.9034], ["O", 0.5673, 0.2668, 0.7036], ["Si", 0.1762, 0.4877, 0.9255], ["Zr", 0.9298, 0.2572, 0.591], ["Zr", 0.4061, 0.5163, 0.8764], ["O", 0.3728, 0.3636, 0.4644], ["O", 0.3309, 0.0383, 0.7769], ["O", 0.6898, 0.6226, 0.7856], ["O", 0.6909, 0.8733, 0.6656], ["O", 0.2329, 0.0955, 0.5441], ["O", 0.064, 0.7106, 0.0008], ["O", 0.3797, 0.7272, 0.8194], ["O", 0.4025, 0.1004, 0.9212], ["O", 0.4042, 0.2323, 0.6642], ["O", 0.0679, 0.532, 0.4998], ["Zr", 0.6513, 0.7294, 0.6556], ["O", 0.7522, 0.0311, 0.9411], ["O", 0.266, 0.55, 0.7274], ["O", 0.1657, 0.4357, 0.6709], ["Si", 0.2599, 0.7586, 0.8286], ["O", 0.8866, 0.1351, 0.7667], ["O", 0.7266, 0.3359, 0.516], ["Si", 0.1203, 0.1386, 0.5243], ["O", 0.3227, 0.4598, 0.6257], ["Zr", 0.4177, 0.3745, 0.5248], ["Si", 0.2708, 0.2999, 0.7769], ["O", 0.471, 0.0257, 0.5202], ["O", 0.589, 0.6257, 0.6975], ["O", 0.7771, 0.8693, 0.8836], ["O", 0.8642, 0.5638, 0.7518], ["O", 0.8259, 0.4822, 0.6819], ["Zr", 0.4508, 0.7067, 0.7178], ["O", 0.4748, 0.426, 0.5748], ["O", 0.1585, 0.3551, 0.788], ["Zr", 0.7933, 0.023, 0.7445], ["O", 0.1465, 0.237, 0.4978], ["Zr", 0.0344, 0.0732, 0.6753], ["O", 0.7114, 0.5526, 0.9427], ["O", 0.1145, 0.368, 0.8633], ["Zr", 0.5328, 0.6857, 0.8063], ["O", 0.1613, 0.6468, 0.6698], ["O", 0.8922, 0.0726, 0.8803], ["Si", 0.8561, 0.3299, 0.8388], ["O", 0.3955, 0.8339, 0.9823], ["O", 0.5997, 0.6021, 0.5468], ["Zr", 0.7853, 0.8608, 0.8162], ["Si", 0.5218, 0.2844, 0.6604], ["Si", 0.0187, 0.8796, 0.7203], ["O", 0.4924, 0.1096, 0.8179], ["O", 0.2432, 0.9534, 0.9175], ["O", 0.2133, 0.1525, 0.9164], ["O", 0.1538, 0.6816, 0.8249], ["O", 0.6735, 0.4129, 0.7396], ["O", 0.9231, 0.3466, 0.5448], ["O", 0.4977, 0.5702, 0.9198], ["Si", 0.6515, 0.9956, 0.6638], ["O", 0.4843, 0.785, 0.6651], ["O", 0.804, 0.4305, 0.82], ["O", 0.2498, 0.8595, 0.6437], ["O", 0.42, 0.8562, 0.5865], ["O", 0.1666, 0.5866, 0.955], ["O", 0.7839, 0.2266, 0.8401], ["O", 0.6298, 0.7321, 0.9124], ["O", 0.0998, 0.995, 0.6235], ["O", 0.9613, 0.3739, 0.7389], ["O", 0.9599, 0.2801, 0.8189], ["Si", 0.1764, 0.852, 0.8997], ["O", 0.7813, 0.7502, 0.5236], ["O", 0.2015, 0.8877, 0.5687], ["Zr", 0.0451, 0.2355, 0.769], ["O", 0.6068, 0.0985, 0.9886], ["O", 0.776, 0.8736, 0.7606], ["O", 0.6864, 0.0467, 0.7052], ["O", 0.41, 0.3669, 0.8893], ["O", 0.1408, 0.7869, 0.9376], ["O", 0.0244, 0.8221, 0.7609], ["O", 0.0525, 0.4397, 0.9273], ["Si", 0.2953, 0.06, 0.8998], ["Zr", 0.2615, 0.9197, 0.7477], ["O", 0.6255, 0.6351, 0.4685], ["Zr", 0.3981, 0.9169, 0.6467], ["O", 0.583, 0.6586, 0.9823], ["O", 0.0777, 0.7776, 0.6158], ["O", 0.3555, 0.3844, 0.76], ["O", 0.135, 0.4873, 0.5956], ["O", 0.9021, 0.3727, 0.8833], ["Zr", 0.9169, 0.1028, 0.8245], ["Si", 0.338, 0.5113, 0.7653], ["O", 0.0299, 0.0324, 0.9376], ["O", 0.9286, 0.9374, 0.8192], ["O", 0.9438, 0.3618, 0.6322], ["O", 0.6126, 0.1149, 0.5652], ["Zr", 0.5889, 0.0807, 0.9262], ["O", 0.255, 0.6544, 0.5332], ["O", 0.6239, 0.1262, 0.4869], ["O", 0.9634, 0.6243, 0.6483], ["O", 0.781, 0.2175, 0.5911], ["O", 0.3862, 0.3108, 0.9901], ["O", 0.4891, 0.5019, 0.4948], ["O", 0.9306, 0.9723, 0.7101], ["Si", 0.5491, 0.6125, 0.5034], ["O", 0.0059, 0.515, 0.7948], ["O", 0.5277, 0.2404, 0.9462], ["Si", 0.1665, 0.5425, 0.697], ["O", 0.1859, 0.1361, 0.6657], ["O", 0.8118, 0.5191, 0.5405], ["O", 0.877, 0.8873, 0.9789], ["O", 0.527, 0.0038, 0.6559], ["O", 0.7701, 0.6213, 0.6215], ["Zr", 0.831, 0.5844, 0.8134], ["O", 0.4688, 0.5996, 0.6165], ["O", 0.2322, 0.2205, 0.7421], ["Zr", 0.1721, 0.5256, 0.5407], ["Si", 0.083, 0.6848, 0.9561], ["Si", 0.8442, 0.593, 0.6593], ["O", 0.8949, 0.7371, 0.8189], ["O", 0.0225, 0.1985, 0.7115], ["O", 0.4427, 0.584, 0.7608], ["Si", 0.6714, 0.2874, 0.7299], ["Zr", 0.3786, 0.2712, 0.9326], ["O", 0.0583, 0.0462, 0.5015], ["O", 0.508, 0.5558, 0.8384], ["O", 0.511, 0.4097, 0.6504], ["Zr", 0.1982, 0.1359, 0.6043], ["O", 0.7833, 0.675, 0.6892], ["Si", 0.675, 0.1567, 0.6031], ["O", 0.5949, 0.2302, 0.6281], ["O", 0.2716, 0.4087, 0.5346], ["O", 0.2322, 0.5298, 0.8855], ["Zr", 0.8834, 0.9673, 0.9191], ["Si", 0.6047, 0.6257, 0.9358], ["O", 0.3202, 0.7909, 0.7285], ["Zr", 0.1331, 0.5034, 0.8308], ["Si", 0.0931, 0.1411, 0.9374], ["Si", 0.9731, 0.4972, 0.7499], ["O", 0.6299, 0.8011, 0.84], ["O", 0.6239, 0.1537, 0.8802], ["O", 0.0158, 0.7943, 0.6864], ["O", 0.2118, 0.8565, 0.8021], ["O", 0.5314, 0.7724, 0.7573], ["O", 0.4717, 0.2295, 0.5269], ["O", 0.969, 0.6588, 0.937], ["O", 0.3309, 0.0427, 0.6071], ["O", 0.0025, 0.5621, 0.8643], ["O", 0.7418, 0.027, 0.8091], ["Zr", 0.7473, 0.645, 0.5616], ["O", 0.7752, 0.2601, 0.7035], ["O", 0.2865, 0.5199, 0.8087], ["Si", 0.6505, 0.8359, 0.8864], ["O", 0.3414, 0.8922, 0.4952], ["O", 0.254, 0.4022, 0.9454], ["O", 0.4652, 0.7063, 0.5159], ["O", 0.6622, 0.2165, 0.769], ["Si", 0.0565, 0.7094, 0.6548], ["O", 0.2021, 0.2912, 0.6135], ["O", 0.8735, 0.4191, 0.4747], ["Si", 0.157, 0.879, 0.6127], ["Si", 0.4463, 0.4725, 0.6167], ["Si", 0.3665, 0.1066, 0.8143], ["Zr", 0.4887, 0.713, 0.5777], ["Zr", 0.3317, 0.9614, 0.5522], ["Zr", 0.3119, 0.1509, 0.6976], ["Zr", 0.7122, 0.5577, 0.728], ["Si", 0.2032, 0.4161, 0.6251], ["O", 0.6282, 0.7514, 0.5964], ["O", 0.3106, 0.0581, 0.8538], ["O", 0.0733, 0.8726, 0.8732], ["O", 0.1245, 0.9563, 0.7175], ["O", 0.0623, 0.167, 0.5667], ["O", 0.0253, 0.2325, 0.9156], ["Si", 0.0271, 0.3452, 0.8951], ["O", 0.264, 0.7897, 0.8746], ["Zr", 0.8964, 0.5537, 0.9029]]}, "structure_after_r2scan": {"lattice_angstrom": [[12.697, 0.0, 0.0], [0.0, 12.697, 0.0], [0.0, 0.0, 34.476]], "sites_fractional": [["Ga", 0.026, 0.0054, 0.452], ["In", 0.2508, 0.2637, 0.4502], ["Ga", 0.9899, 0.4934, 0.4553], ["In", 0.3246, 0.7237, 0.4838], ["Ga", 0.4572, 0.9685, 0.4659], ["In", 0.7272, 0.2435, 0.4637], ["Ga", 0.4702, 0.4604, 0.439], ["In", 0.7506, 0.7405, 0.4632], ["Sb", 0.1069, 0.3771, 0.4086], ["Sb", 0.3782, 0.1125, 0.4153], ["Sb", 0.1327, 0.85, 0.4209], ["Sb", 0.3781, 0.6304, 0.4119], ["Sb", 0.6245, 0.3618, 0.4066], ["Sb", 0.8827, 0.1313, 0.4188], ["Sb", 0.6117, 0.8769, 0.4219], ["Sb", 0.8914, 0.6389, 0.4133], ["Ga", 0.9951, 0.2459, 0.3669], ["In", 0.2412, 0.99, 0.3699], ["Ga", 0.008, 0.7594, 0.3679], ["In", 0.2454, 0.5003, 0.3669], ["Ga", 0.4951, 0.2395, 0.3676], ["In", 0.7483, 0.0012, 0.3721], ["Ga", 0.5062, 0.7554, 0.3696], ["In", 0.7568, 0.5078, 0.3693], ["Sb", 0.1164, 0.125, 0.3223], ["Sb", 0.3836, 0.375, 0.3223], ["Sb", 0.1164, 0.625, 0.3223], ["Sb", 0.3836, 0.875, 0.3223], ["Sb", 0.6164, 0.125, 0.3223], ["Sb", 0.8836, 0.375, 0.3223], ["Sb", 0.6164, 0.625, 0.3223], ["Sb", 0.8836, 0.875, 0.3223], ["Ga", 0.0, 0.0, 0.2762], ["In", 0.25, 0.25, 0.2762], ["Ga", 0.0, 0.5, 0.2762], ["In", 0.25, 0.75, 0.2762], ["Ga", 0.5, 0.0, 0.2762], ["In", 0.75, 0.25, 0.2762], ["Ga", 0.5, 0.5, 0.2762], ["In", 0.75, 0.75, 0.2762], ["Sb", 0.1164, 0.375, 0.2302], ["Sb", 0.3836, 0.125, 0.2302], ["Sb", 0.1164, 0.875, 0.2302], ["Sb", 0.3836, 0.625, 0.2302], ["Sb", 0.6164, 0.375, 0.2302], ["Sb", 0.8836, 0.125, 0.2302], ["Sb", 0.6164, 0.875, 0.2302], ["Sb", 0.8836, 0.625, 0.2302], ["Ga", 0.0, 0.25, 0.1842], ["In", 0.25, 0.0, 0.1842], ["Ga", 0.0, 0.75, 0.1842], ["In", 0.25, 0.5, 0.1842], ["Ga", 0.5, 0.25, 0.1842], ["In", 0.75, 0.0, 0.1842], ["Ga", 0.5, 0.75, 0.1842], ["In", 0.75, 0.5, 0.1842], ["Sb", 0.1164, 0.125, 0.1381], ["Sb", 0.3836, 0.375, 0.1381], ["Sb", 0.1164, 0.625, 0.1381], ["Sb", 0.3836, 0.875, 0.1381], ["Sb", 0.6164, 0.125, 0.1381], ["Sb", 0.8836, 0.375, 0.1381], ["Sb", 0.6164, 0.625, 0.1381], ["Sb", 0.8836, 0.875, 0.1381], ["Ga", 0.0008, 0.0048, 0.0942], ["In", 0.2545, 0.243, 0.091], ["Ga", 0.9907, 0.5104, 0.0921], ["In", 0.2449, 0.7488, 0.0899], ["Ga", 0.5003, 0.9994, 0.0918], ["In", 0.7513, 0.2538, 0.0908], ["Ga", 0.5014, 0.4965, 0.0916], ["In", 0.7447, 0.7533, 0.0939], ["Sb", 0.1219, 0.3874, 0.048], ["Sb", 0.3928, 0.1199, 0.0432], ["Sb", 0.1177, 0.8926, 0.0466], ["Sb", 0.3799, 0.6107, 0.0447], ["Sb", 0.6196, 0.3763, 0.0417], ["Sb", 0.882, 0.1196, 0.0454], ["Sb", 0.6183, 0.8762, 0.0459], ["Sb", 0.8736, 0.6396, 0.0445], ["Ga", 0.0435, 0.222, 0.0164], ["In", 0.3041, 0.944, 0.0034], ["Ga", 0.9595, 0.8089, 0.0066], ["In", 0.297, 0.4374, 0.0013], ["Ga", 0.5292, 0.2307, 0.9954], ["In", 0.7425, 0.0039, 0.9967], ["Ga", 0.4929, 0.7492, 0.0043], ["In", 0.7122, 0.5467, 0.0002], ["O", 0.1359, 0.1775, 0.9803], ["Zr", 0.0713, 0.8221, 0.816], ["Zr", 0.6585, 0.1459, 0.8163], ["O", 0.9572, 0.1617, 0.6396], ["O", 0.3452, 0.2258, 0.8041], ["O", 0.0615, 0.5536, 0.712], ["O", 0.7243, 0.0552, 0.6243], ["Si", 0.5552, 0.1279, 0.5217], ["O", 0.3561, 0.988, 0.6958], ["Si", 0.8402, 0.4004, 0.5153], ["Zr", 0.9271, 0.3116, 0.6793], ["O", 0.0832, 0.1149, 0.7978], ["O", 0.8074, 0.6195, 0.863], ["O", 0.6014, 0.9468, 0.8967], ["O", 0.5856, 0.2708, 0.6993], ["Si", 0.1892, 0.4979, 0.9199], ["Zr", 0.9395, 0.2531, 0.5859], ["Zr", 0.4291, 0.5362, 0.864], ["O", 0.3839, 0.3578, 0.4604], ["O", 0.3353, 0.0394, 0.7697], ["O", 0.713, 0.6333, 0.7822], ["O", 0.7113, 0.8715, 0.6607], ["O", 0.2416, 0.0857, 0.54], ["O", 0.0577, 0.7075, 0.9926], ["O", 0.4023, 0.691, 0.8287], ["O", 0.4169, 0.119, 0.9131], ["O", 0.4185, 0.2192, 0.6643], ["O", 0.0703, 0.5338, 0.4956], ["Zr", 0.6682, 0.7272, 0.6533], ["O", 0.7631, 0.0509, 0.9377], ["O", 0.2632, 0.5376, 0.7236], ["O", 0.1657, 0.4277, 0.6659], ["Si", 0.2863, 0.7449, 0.8315], ["O", 0.9047, 0.1335, 0.7611], ["O", 0.7331, 0.3317, 0.5127], ["Si", 0.1267, 0.1266, 0.5217], ["O", 0.3251, 0.4674, 0.625], ["Zr", 0.419, 0.3692, 0.5211], ["Si", 0.2845, 0.2961, 0.7724], ["O", 0.4797, 0.0213, 0.5168], ["O", 0.6086, 0.6318, 0.6977], ["O", 0.7999, 0.8828, 0.88], ["O", 0.8829, 0.5631, 0.7505], ["O", 0.8495, 0.4789, 0.6796], ["Zr", 0.4692, 0.7083, 0.7172], ["O", 0.467, 0.428, 0.5712], ["O", 0.1755, 0.3525, 0.7862], ["Zr", 0.8132, 0.0196, 0.7405], ["O", 0.146, 0.2199, 0.492], ["Zr", 0.0513, 0.076, 0.6703], ["O", 0.7317, 0.5644, 0.9376], ["O", 0.125, 0.3653, 0.8604], ["Zr", 0.5752, 0.6845, 0.8063], ["O", 0.1759, 0.6405, 0.6624], ["O", 0.9137, 0.0805, 0.8762], ["Si", 0.8712, 0.3293, 0.8347], ["O", 0.3979, 0.8332, 0.9806], ["O", 0.6118, 0.5933, 0.5451], ["Zr", 0.8148, 0.8583, 0.8132], ["Si", 0.5313, 0.279, 0.6574], ["Si", 0.047, 0.8833, 0.7152], ["O", 0.5071, 0.0964, 0.8094], ["O", 0.2707, 0.9596, 0.9134], ["O", 0.2215, 0.155, 0.9106], ["O", 0.1734, 0.6793, 0.8246], ["O", 0.6905, 0.4157, 0.7366], ["O", 0.9335, 0.3388, 0.5383], ["O", 0.5246, 0.5924, 0.9067], ["Si", 0.6687, 0.9931, 0.6598], ["O", 0.5021, 0.7838, 0.6633], ["O", 0.8264, 0.4334, 0.8156], ["O", 0.2659, 0.8555, 0.6393], ["O", 0.4341, 0.8499, 0.5835], ["O", 0.1814, 0.6017, 0.9469], ["O", 0.7985, 0.2259, 0.834], ["O", 0.6589, 0.752, 0.9133], ["O", 0.1187, 0.9972, 0.6181], ["O", 0.9801, 0.3736, 0.7345], ["O", 0.9752, 0.2787, 0.8144], ["Si", 0.2028, 0.8581, 0.8982], ["O", 0.7872, 0.7432, 0.5213], ["O", 0.214, 0.878, 0.5651], ["Zr", 0.0616, 0.234, 0.7638], ["O", 0.6043, 0.1043, 0.9824], ["O", 0.8026, 0.8696, 0.7576], ["O", 0.7065, 0.044, 0.7009], ["O", 0.4214, 0.3883, 0.8831], ["O", 0.152, 0.8049, 0.9363], ["O", 0.0911, 0.8533, 0.7581], ["O", 0.0626, 0.454, 0.9215], ["Si", 0.3101, 0.0696, 0.8944], ["Zr", 0.2663, 0.9082, 0.7453], ["O", 0.6339, 0.6259, 0.4665], ["Zr", 0.4138, 0.9131, 0.644], ["O", 0.5896, 0.6571, 0.9768], ["O", 0.0834, 0.7866, 0.6162], ["O", 0.3671, 0.3774, 0.7525], ["O", 0.1404, 0.4782, 0.5906], ["O", 0.9126, 0.369, 0.88], ["Zr", 0.9327, 0.1053, 0.8202], ["Si", 0.3473, 0.5039, 0.7578], ["O", 0.0427, 0.0393, 0.935], ["O", 0.9536, 0.9389, 0.8155], ["O", 0.9521, 0.3612, 0.6258], ["O", 0.6217, 0.1125, 0.5611], ["Zr", 0.601, 0.0967, 0.9203], ["O", 0.2653, 0.6416, 0.5294], ["O", 0.6244, 0.1289, 0.4828], ["O", 0.9745, 0.6278, 0.6422], ["O", 0.7891, 0.2177, 0.5866], ["O", 0.3963, 0.3152, 0.984], ["O", 0.4964, 0.4954, 0.4928], ["O", 0.9523, 0.9685, 0.7067], ["Si", 0.5594, 0.6037, 0.502], ["O", 0.0379, 0.5199, 0.7865], ["O", 0.5435, 0.2569, 0.9403], ["Si", 0.1731, 0.5372, 0.6904], ["O", 0.2031, 0.1368, 0.6616], ["O", 0.8215, 0.5126, 0.5376], ["O", 0.8825, 0.893, 0.9736], ["O", 0.5437, 0.9993, 0.6531], ["O", 0.7792, 0.6129, 0.6201], ["Zr", 0.8826, 0.5815, 0.8122], ["O", 0.4803, 0.5962, 0.6156], ["O", 0.2352, 0.218, 0.739], ["Zr", 0.1754, 0.5178, 0.5357], ["Si", 0.0941, 0.6959, 0.9489], ["Si", 0.8599, 0.5892, 0.6564], ["O", 0.9323, 0.7415, 0.8124], ["O", 0.037, 0.1999, 0.7058], ["O", 0.4485, 0.5766, 0.7506], ["Si", 0.6883, 0.2909, 0.7259], ["Zr", 0.3961, 0.289, 0.9251], ["O", 0.0595, 0.0326, 0.5018], ["O", 0.5422, 0.5414, 0.8277], ["O", 0.5125, 0.4021, 0.6461], ["Zr", 0.2162, 0.1335, 0.6002], ["O", 0.8016, 0.6715, 0.6868], ["Si", 0.6842, 0.1553, 0.5988], ["O", 0.6028, 0.2267, 0.624], ["O", 0.2688, 0.3965, 0.5261], ["O", 0.2419, 0.532, 0.8787], ["Zr", 0.8944, 0.9825, 0.9181], ["Si", 0.6243, 0.6389, 0.9304], ["O", 0.3316, 0.7848, 0.725], ["Zr", 0.1543, 0.4946, 0.8266], ["Si", 0.108, 0.1469, 0.9355], ["Si", 0.9906, 0.4973, 0.7437], ["O", 0.6564, 0.8048, 0.8384], ["O", 0.6301, 0.1679, 0.8727], ["O", 0.0341, 0.7783, 0.6901], ["O", 0.2569, 0.8448, 0.803], ["O", 0.5395, 0.7722, 0.7607], ["O", 0.4724, 0.2244, 0.5256], ["O", 0.9892, 0.6719, 0.923], ["O", 0.3465, 0.0378, 0.6025], ["O", 0.9976, 0.5508, 0.8548], ["O", 0.7629, 0.0254, 0.8044], ["Zr", 0.7593, 0.6384, 0.5598], ["O", 0.7923, 0.2627, 0.6998], ["O", 0.3038, 0.5132, 0.8026], ["Si", 0.6741, 0.8494, 0.8838], ["O", 0.3522, 0.8853, 0.492], ["O", 0.2633, 0.411, 0.9409], ["O", 0.4765, 0.6989, 0.5144], ["O", 0.6774, 0.2173, 0.7643], ["Si", 0.0693, 0.7079, 0.6526], ["O", 0.2219, 0.2893, 0.6085], ["O", 0.8752, 0.4179, 0.4701], ["Si", 0.1715, 0.8787, 0.6094], ["Si", 0.4485, 0.4714, 0.6143], ["Si", 0.3804, 0.1016, 0.8078], ["Zr", 0.502, 0.7069, 0.5757], ["Zr", 0.344, 0.9532, 0.5491], ["Zr", 0.3236, 0.1393, 0.6974], ["Zr", 0.7309, 0.5616, 0.7281], ["Si", 0.2106, 0.4121, 0.621], ["O", 0.642, 0.7446, 0.5941], ["O", 0.3234, 0.0602, 0.848], ["O", 0.1083, 0.8825, 0.868], ["O", 0.1483, 0.9571, 0.7034], ["O", 0.0758, 0.1644, 0.5641], ["O", 0.0395, 0.2443, 0.9177], ["Si", 0.0377, 0.3506, 0.893], ["O", 0.286, 0.7813, 0.877], ["Zr", 0.9005, 0.5605, 0.9001]]}, "definitions": "The barrier for holes is the channel's valence edge less the insulator's, and that for electrons is the insulator's conduction edge less the channel's. By our own rule, the glass's valence edge passes over one filled level for every 20 anions, which in oxides usually puts it 0.2 to 0.7 eV under the highest, and with nitrogen can put it further. Its conduction edge passes over up to as many empty levels that are spread over fewer than ten atoms.", "notes_on_the_results": {"caveats": ["The channel has next to no gap in this calculation, and any that the real one has would lower the barrier for electrons."]}, "run_times": ["r²SCAN and HSE06 on the channel's crystal in our DFT code (8 atoms): 296 s on 16 vCPUs (Intel Xeon).", "melt, quench and vibrations of the glass with PET-MAD, 6 runs (108 atoms): 3,154 to 3,234 s each on 4 vCPUs (AMD EPYC).", "r²SCAN relaxation of the glass in our DFT code, 6 runs (108 atoms): 109 to 678 s each on 16 vCPUs (AMD EPYC, Intel Xeon).", "levels of the glass in our DFT code, once with HSE06 and twice with dielectric-dependent PBE0, 6 runs (108 atoms): 219 to 726 s each on 16 vCPUs (AMD EPYC, Intel Xeon).", "melt and quench of the insulator on the channel with PET-MAD, 10 runs (274 atoms): 768 to 1,519 s each on 16 vCPUs (AMD EPYC, Intel Xeon).", "r²SCAN relaxation of the stack in our DFT code, 10 runs (274 atoms): 313 to 685 s each on 16 vCPUs (AMD EPYC, Intel Xeon)."]}